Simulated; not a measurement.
{"formula": "Ce2SnH2", "space_group": "I4/mmm", "property": "Bader charges", "method": {"name": "r²SCAN, with Bader's analysis of the density", "program": "our DFT code", "known_error": "In our tests on over 100 crystals, our DFT code's and VASP's mean charges of an element differed by 0.01 e in the median, and by about 0.3 e at most, in perchlorates, where our DFT code's match a calculation with all the electrons."}, "notes": ["A Bader charge is not an oxidation state: in a salt it's usually smaller, and in an alloy it also counts how the atoms share the space.", "Our own script averages the atoms' charges, and gives any maximum of the density on a bond between two like atoms of a non-metal or metalloid to those atoms.", "Electrons between the atoms, as in an electride, count as an atom's unless the density has a maximum there.", "The values leave out spin–orbit coupling.", "The remaining notes are on the crystal's structure and ground state.", "r²SCAN leaves the 4f electron of trivalent Ce at the Fermi level, which can make an insulator a metal. A partly filled 4f shell has several states in r²SCAN, and a calculation can end in one that is up to 0.1 eV per atom above the lowest.", "r²SCAN can give a metal moments that are too large, or that the real one lacks, and can choose the wrong order."], "values": {"mean_charges_e": {"Ce": 1.42, "Sn": -1.45, "H": -0.69}, "mean_basin_volumes_Å3": {"Ce": 22.0, "Sn": 37.5, "H": 8.0}}, "structure": {"cell": {"a": 4.181, "c": 11.165}, "sites": [["Ce", "4e", 0, 0, 0.3492], ["Sn", "2a", 0, 0, 0], ["H", "4d", 0, 0.5, 0.25]], "relaxed_in": "r²SCAN", "starting_structure": "a calculated one from the Open Quantum Materials Database"}, "ground_state": {"method": "r²SCAN", "program": "our DFT code", "energy_above_hull_meV_per_atom": 0, "magnetic_order": "antiferromagnetic"}, "run_times": {"this_property": ["Our DFT code, r²SCAN single point with Bader charges (10 atoms, 486 k-points, spin-polarised): 24 s on 16 vCPUs (Intel Xeon)."]}}